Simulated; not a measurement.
{"formula": "AlAs", "space_group": "F-43m", "property": "vacancy", "of": {"defect": "Al vacancy", "charge": 0}, "method": {"name": "r²SCAN supercell, relaxed in a fixed cell", "program": "dft", "known_error": "In 25 pure metals the vacancy's energy was 0.3 eV from the measured one on average and up to 1.1 eV off, and five vacancies other than O's in compounds with a gap were 0.2 to 1.1 eV too low; no alloy or metallic compound was checked, and of magnetic compounds only two oxides, whose O vacancies were 0.3 and 0.9 eV too high."}, "notes": ["It is in a supercell of 64 atoms that repeats every 11.4 Å.", "In the compound the chemical potential of Al is at most its element's, and wherever it is lower, the vacancy costs less by as much.", "The search can miss a lower form, in which a neighbouring anion moves into the empty site. Our studies of charges, which also began from that form, put 8 of 47 such vacancies 0.3 to 1.2 eV lower when neutral.", "Only the neutral defect was calculated, though in a crystal with a gap a charged one may cost less.", "The remaining notes are on the crystal's structure and ground state.", "The gap in r²SCAN is typically 20 to 30% too narrow, by our tests."], "caution": "Some of these results are doubtful; see the notes after them.", "values": {"formation_energy_with_its_atom_put_in_its_element_eV": 4.68, "the_same_with_no_atom_moved_eV": 4.7, "element_as": "fcc Al (space group Fm-3m)", "change_of_net_moment_muB": 3.0}, "structure": {"cell": {"a": 5.678}, "sites": [["Al", "4a", 0, 0, 0], ["As", "4c", 0.25, 0.25, 0.25]], "relaxed_in": "r²SCAN", "starting_structure": "a measured one from the Crystallography Open Database"}, "ground_state": {"method": "r²SCAN", "program": "dft", "energy_above_hull_meV_per_atom": 0, "magnetic_order": "none"}, "notes_on_the_results": {"notes": ["The energy with no atom moved is rough, since it adds the gain by relaxing as found on the relaxation's coarser k-points.", "Relaxing moves the nearest atoms: 4 As by 0.12 Å inwards.", "The crystal's gap in r²SCAN is 1.81 eV, and the vacancy leaves 3.0 empty states in it, about 0.5 eV above the valence band (from 0.2 to 0.6 eV in this cell).", "The final run's finer k-points raised the vacancy's energy by 0.08 eV, which is included. A learned potential (PET-OMat) gave DFT its first guess, and found no other low minimum by pushing the atoms around this vacancy. A further starting structure for DFT had a new bond between two of the vacancy's anions. That gave no clearly lower form."]}, "run_times": {"this_property": ["The learned potential PET-OMat, relaxations of a supercell with a vacancy (63 atoms, 1 defect position): 58 s on 16 vCPUs (AMD EPYC).", "r²SCAN relaxation in a fixed cell, 6 runs (4 k-points): from 20 s (63 atoms, spin-polarised, 2 steps) to 1.7 min (63 atoms, 7 steps) on 16 vCPUs (Intel Xeon), summing to 5.3 min.", "r²SCAN single point, 5 runs: from 2 s (2 atoms, 128 k-points) to 2.1 min (63 atoms, 4 k-points, spin-polarised) on 4 vCPUs (Intel Xeon), summing to 5.5 min.", "r²SCAN single point, 7 runs (63 atoms, spin-polarised): from 25 s (4 k-points) to 94 s (3×3×3 k-mesh) on 16 vCPUs (Intel Xeon), summing to 7.1 min.", "Together these used 4.0 vCPU-hours.", "Its runs, timed or not, include those on the perfect crystal, but not any shared ones behind its element's energy."]}}